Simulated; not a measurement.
{"formula": "SnB4O7", "space_group": "Pmn2_1", "property": "spontaneous polarisation and its reversal", "method": {"name": "r²SCAN, by the Berry phase along a path from a relaxed non-polar structure, at 0 K", "program": "The DFT code, with our own scripts for that structure, the path, the branch and the barrier", "known_error": "No measurement tests this route's polarisation, but those of 22 ferroelectric phases were typically 28% from the measured ones in our tests."}, "notes": ["The polarisation by this route is the change from the reference, a non-polar structure halfway to the reversed crystal, on the one branch that the Berry phase follows over 11 points of a path from there to the crystal, which are interpolated and not relaxed. It is the charge that this route carries, and one that moves other atoms, or turns whole molecules, can give another size or the opposite sign.", "The reference was relaxed with its symmetry held, and is given with its own axes, origin and order of sites.", "The ideal field comes from the path's steepest slope of the energy against the polarisation, with the whole crystal turning over at once. Real crystals switch at far lower fields, by moving the walls between domains, if they don't break down first.", "References were sought only in the crystal's primitive cell. An antipolar order that needs a larger cell wasn't tried, and could lie far lower, even below the crystal.", "Where a cation has a lone pair, as Pb, Bi and Sn can, r²SCAN can greatly overstate the polar distortion, as it did in PbTiO₃ and Sn₂P₂S₆.", "The values leave out spin–orbit coupling.", "The remaining notes are on the crystal's structure and ground state.", "The measured crystal that matches it was made under high pressure, and may be only metastable at normal pressure.", "The gap in r²SCAN is typically 20 to 30% too narrow, by our tests."], "caution": "Some of these results are doubtful; see the notes after them.", "structure": {"cell": {"a": 10.873, "b": 4.451, "c": 4.237}, "sites": [["Sn", "2a", 0, 0.1712, 0], ["B", "4b", 0.1226, 0.6721, 0.4445], ["B", "4b", 0.2489, 0.8239, 0.9137], ["O", "2a", 0, 0.7679, 0.3354], ["O", "4b", 0.1382, 0.7273, 0.7739], ["O", "4b", 0.143, 0.359, 0.364], ["O", "4b", 0.2189, 0.8713, 0.2679]], "relaxed_in": "r²SCAN", "starting_structure": "a measured one from the Crystallography Open Database"}, "values": {"spontaneous_polarisation_μC_per_cm2": null, "switching_barrier_upper_bound_meV_per_atom": 232, "polar_well_depth_upper_bound_meV_per_atom": 71.9, "ideal_switching_field_upper_bound_MV_per_cm": 89.8, "polarisation_by_this_route_μC_per_cm2": 137, "its_components_along_the_axes_μC_per_cm2": {"c": 137}, "quanta_between_branches_μC_per_cm2": {"c": 33.1}, "shifts_along_the_polarisation_Å": {"Sn": 0.82, "B1": 0.58, "B2": 0.45, "O1": 0.12, "O2": -0.14, "O3": 0.24, "O4": -0.16}, "reference_band_gap_eV": 3.31, "reference_energy_above_the_crystal_meV_per_atom": 75.8, "reference_structure": {"space_group": "Pmmn", "origin_choice": 2, "cell": {"a": 5.692, "b": 10.604, "c": 4.388}, "sites": [["Sn", "2a", 0.25, 0.25, 0.0863], ["B", "4e", 0.25, 0.5072, 0.8333], ["B", "4e", 0.25, 0.6297, 0.3407], ["O", "2b", 0.25, 0.75, 0.2195], ["O", "4e", 0.25, 0.1127, 0.7384], ["O", "4e", 0.25, 0.5285, 0.1481], ["O", "4e", 0.25, 0.6131, 0.649]]}}, "ground_state": {"method": "r²SCAN", "program": "dft", "energy_above_hull_meV_per_atom": 0, "magnetic_order": "none"}, "notes_on_the_results": {"notes": ["The polarisation is given as this route's and not as the crystal's, since the route breaks covalent bonds of B and O, and so doesn't show that a field could reverse the crystal.", "The shifts of the crystal's sites run from the reference to the crystal, and are measured from the mean of the O atoms. The largest shift in any direction is 0.90 Å, of Sn.", "The path has a hump, 39% of the way from the crystal to the reference. It may be far smaller or absent on a better path, and another route could be easier. Without the hump, the barrier would be the reference's own height.", "The path has a gap at every point that was calculated.", "Another reference, in space group Pmmn, lies 71.9 meV per atom above the crystal, so the polar well is at most that deep. Its unrelaxed path's barrier is 232 meV per atom. By that route the polarisation would be 4.5 μC/cm² along +c, since other atoms end in other places, and so more or less charge is carried across the crystal.", "Another reference, in space group Pnnm, lies 225 meV per atom above the crystal. Its unrelaxed path's barrier is 391 meV per atom. By that route the polarisation would be 4.5 μC/cm² along +c, since other atoms end in other places, and so more or less charge is carried across the crystal.", "Another reference, in space group P2/c, lies 143 meV per atom above the crystal. Its unrelaxed path's barrier is 406 meV per atom. By that route the polarisation would be 28.6 μC/cm² along −c, since other atoms end in other places, and so more or less charge is carried across the crystal.", "Another reference, in space group Pmmm, lies 474 meV per atom above the crystal. Its unrelaxed path's barrier is 474 meV per atom. It gives the same polarisation.", "Another reference, in space group I4/mmm, lies 632 meV per atom above the crystal. Its unrelaxed path's barrier is 632 meV per atom. It gives the same polarisation.", "Another route, with another polarisation, has nearly the same barrier, so which of them is the easier isn't settled.", "Each possible reference was also relaxed in a learned potential, PET-OMat, and where that ended far from DFT's, DFT relaxed the potential's structure too. No value here is the potential's."]}, "run_times": {"this_property": ["r²SCAN relaxation, 19 runs (24 atoms): from 22 s (32 k-points, 2 steps) to 19 min (60 k-points, 25 steps) on 4 vCPUs (Intel Xeon), summing to 87 min.", "r²SCAN relaxation, 2 runs (24 atoms, 2 steps): 5 s (40 k-points) and 9 s (168 k-points) on 16 vCPUs (AMD EPYC).", "r²SCAN relaxation, unconverged (24 atoms, 60 k-points, 31 steps): 75 s on 16 vCPUs (AMD EPYC).", "r²SCAN single point, 3 runs: from 16 s (12 atoms, 288 k-points) to 3.8 min (24 atoms, 140 k-points) on 4 vCPUs (Intel Xeon), summing to 4.5 min.", "The learned potential PET-OMat, relaxation of the possible references (24 atoms, 6 references): 48 s on 4 vCPUs (AMD EPYC).", "r²SCAN single point with band energies (24 atoms, 40 k-points, bands at 79 k-points): 6 s on 16 vCPUs (AMD EPYC).", "r²SCAN single point with band energies, 15 runs: from 11 s (12 atoms, 75 k-points, bands at 19 k-points) to 79 s (24 atoms, 40 k-points, bands at 10 k-points) on 4 vCPUs (Intel Xeon), summing to 8.6 min.", "r²SCAN single point with Berry-phase polarisation, 81 runs (24 atoms): from 34 s (108 k-points) to 8.0 min (256 k-points) on 4 vCPUs, summing to 4.2 h.", "Together these used 24 vCPU-hours."]}}